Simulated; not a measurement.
{"formula": "AgAlSe2", "space_group": "I-42d", "property": "each d shell's own U and V, and the gap and moments with them", "method": {"name": "linear response for U and V in r²SCAN, starting from the crystal as relaxed in r²SCAN", "program": "dft", "settings": {"element": "Ag"}, "run_in": "r²SCAN+U+V", "as_run": ["Linear response in the DFT code, in r²SCAN, gives this crystal no U. Ag has a full d shell, with every orbital at least 98% filled, and a full shell barely responds to a shift of its levels, so that a U from it would mean nothing."], "in_general": "U, the repulsion within a d shell, and V, that with the ligands' p shells, come from their occupations' response to shifted levels, self-consistently in r²SCAN, on the ground state's structure and magnetic order. A U belongs to its functional and orbitals, here the 2+ ions'. Gaps missed measured ones by 0.4 eV on average in chlorides, bromides and chalcogenides, and 1 in oxides. MnF₂'s is over 3 eV too narrow. The DFT code calculates the states, their responses and each U and V. Our own scripts take means, gaps and orbitals' shares from its outputs, and the middle of any V that it gives only as a range."}, "values": {"mean_U_by_linear_response_in_r²SCAN_in_eV": null, "mean_V_to_the_ligands_by_linear_response_in_r²SCAN_in_eV": null, "band_gap_by_r²SCAN+U+V_in_eV": null, "band_gap_by_r²SCAN+U_with_its_own_U_and_no_V_in_eV": null, "largest_moment_of_an_atom_by_r²SCAN+U+V_in_μB": null}, "structure": {"cell": {"a": 6, "c": 10.939}, "sites": [["Ag", "4a", 0, 0, 0], ["Al", "4b", 0, 0, 0.5], ["Se", "8d", 0.2876, 0.25, 0.125]], "relaxed_in": "r²SCAN", "starting_structure": "a measured one from the Crystallography Open Database"}, "notes_on_the_results": {"notes": ["Linear response in the DFT code, in r²SCAN, gives this crystal no U. Ag has a full d shell, with every orbital at least 98% filled, and a full shell barely responds to a shift of its levels, so that a U from it would mean nothing."]}, "run_times": {"this_calculation": ["r²SCAN+U+V ground state (8 atoms, 2×2×2 k-mesh): 4 s on 16 vCPUs (AMD EPYC)."]}}